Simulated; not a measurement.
{"formula": "Ag2GeO3", "space_group": "P2_12_12_1", "property": "piezoelectric response", "method": {"name": "r²SCAN, from the Berry phases and stresses of strained cells, the Born charges and the vibrations at Γ, at 0 K", "program": "dft", "known_error": "In our tests of r²SCAN on three crystals like wurtzite, d₃₃ was 2 to 20% from the measured one, and a soft crystal's coefficients, or those whose electrons' and atoms' parts largely cancel, can be much further off."}, "notes": ["The coefficients are the independent ones of one domain, in Voigt's notation, with x along a and y in the plane of a and b. e is for a held strain, and d for a free crystal.", "The remaining notes are on the crystal's structure and ground state.", "r²SCAN puts Cu's and Ag's filled d levels too high, so such a compound's gap is typically 0.8 to 1.5 eV too narrow, and can close."], "structure": {"cell": {"a": 4.655, "b": 6.985, "c": 10.569}, "sites": [["Ag", "4a", 0.0174, 0.1039, 0.2729], ["Ag", "4a", 0.0905, 0.1292, 0.6245], ["Ge", "4a", 0.019, 0.6319, 0.5646], ["O", "4a", 0.1516, 0.9154, 0.959], ["O", "4a", 0.1945, 0.6436, 0.7107], ["O", "4a", 0.2279, 0.3282, 0.9404]], "relaxed_in": "r²SCAN", "starting_structure": "a calculated one from the Materials Project"}, "values": {"largest_longitudinal_e_C_per_m2": 0.06, "largest_longitudinal_d_pC_per_N": 1.1, "largest_shear_d_pC_per_N": 10.1, "size_of_hydrostatic_d_pC_per_N": 0.0, "largest_longitudinal_g_mV_m_per_N": 12.8, "largest_thickness_coupling_k2_percent": 0.0, "largest_shear_thickness_coupling_k2_percent": 0.8, "largest_clamped_film_e31f_C_per_m2": 0.24, "largest_harvesting_figure_GPa": 0.7, "e_C_per_m2": {"e14": 0.01, "e25": -0.1, "e36": 0.24}, "d_pC_per_N": {"d14": 0.6, "d25": -5.0, "d36": 10.1}, "elastic_constants_GPa": {"C11": 120, "C12": 80.7, "C13": 91.5, "C22": 91.1, "C23": 78.5, "C33": 115, "C44": 21.6, "C55": 20.1, "C66": 23.6}}, "ground_state": {"method": "r²SCAN", "program": "dft", "energy_above_hull_meV_per_atom": 15, "magnetic_order": "none"}, "notes_on_the_results": {"notes": ["The longitudinal e is largest in size along (x, y, z) = (0.58, 0.58, 0.58), at +0.06 C/m². Of that, +0.03 comes from the electrons with the atoms held, and +0.03 from the atoms' shifts.", "A plate's most nearly longitudinal thickness vibration has a coupling k² of under 0.1%, however the plate is cut. A shear thickness vibration's k² is up to 0.8%, with the normal along (x, y, z) = (0.70, 0.00, 0.71). Its motion is along (x, y, z) = (0.00, 1.00, 0.00), with an e of 0.13 C/m² in size and a stiffness at zero field of 22.6 GPa. The static permittivity along that normal is 9.6.", "In a film that its substrate holds in the plane, the transverse coefficient e₃₁,f, which is the charge on its faces for a stretch in the plane, is up to 0.24 C/m² in size, with the film's normal along c. With that normal, e₃₁,f is −0.24 C/m² for a stretch along (x, y, z) = (0.71, −0.71, 0.00), against +0.24 for one across that. Of the −0.24, −0.03 comes from the electrons with the atoms held, and −0.21 from the atoms' shifts, to which the vibration at 216 cm⁻¹ (94% O, by kinetic energy) gives −0.15. The harvesting figure e₃₁,f²/ε is up to 0.7 GPa, with the normal along c, where the film's relative permittivity is 9.8.", "In size, the largest longitudinal d is 1.1 pC/N, along (x, y, z) = (0.58, 0.58, 0.58). The largest voltage coefficient g of a plate with electrodes on its faces, which is d over the free crystal's permittivity, both along its normal, is 12.8 mV m/N, along (x, y, z) = (0.58, 0.58, 0.57). The largest shear coefficient of any cut is 10.1 pC/N in size, with the field along c, and the shear in the plane normal to the field. The crystal isn't polar, so an equal pressure on all sides gives no polarisation."]}, "run_times": {"this_property": ["r²SCAN DFPT Γ-point phonons, permittivity and Born charges with their ground state (24 atoms, 120 k-points, 440-point k-mesh for the density and further k-points of its own for the field's response): 43 min on 16 vCPUs (Intel Xeon).", "r²SCAN single point with Berry-phase polarisation, 7 runs (24 atoms, 350 k-points): 3.0 to 4.7 min each on 16 vCPUs (AMD EPYC), summing to 25 min.", "Together these used 18 vCPU-hours."]}}